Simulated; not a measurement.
{"formula": "GdZnGe", "space_group": "P6_3/mmc", "property": "electric field gradients and quadrupole couplings", "method": {"name": "r²SCAN", "program": "dft", "known_error": "In our tests on 74 crystals, none a known magnet or with a U, 83 quadrupole couplings lay typically 10% from the measured ones, but small ones can be far off, and in four salts with nearly degenerate d orbitals Fe's Mössbauer splittings were mostly 1.6 to 3 times too large."}, "notes": ["The gradients are for atoms at rest. Vzz is the tensor's principal value of largest size. A coupling is the size of eQVzz/h, for the isotope's tabulated quadrupole moment Q (Stone, IAEA, INDC(NDS)-0833, 2021). A site's number counts its element's sites in the structure's order.", "Spin–orbit coupling is left out, which can move the gradients at and beside Gd. In our tests it moved some heavy elements' by next to nothing, and Bi's in Bi₂Se₃ by over half.", "The gradients are those of the magnetic state, whose order, uneven filling of the orbitals or slight distortion can give a site a gradient or an asymmetry that the structure's symmetry forbids. Where it makes a site's atoms differ, the largest is given. An NQR line leaves out the hyperfine field of that order, which would split it.", "The remaining notes are on the crystal's structure and ground state.", "r²SCAN can choose the wrong magnetic order in a metal."], "values": {"sites": {"Gd1": {"Vzz_1e21_V_per_m2": null}, "Gd2": {"Vzz_1e21_V_per_m2": 5.23, "asymmetry": 0.07, "isotope": "155Gd", "quadrupole_coupling_size_MHz": 160, "highest_NQR_line_MHz": 80.3}, "Zn": {"Vzz_1e21_V_per_m2": 2.37, "asymmetry": 0.03, "Vzz_axis": "along c", "isotope": "67Zn", "quadrupole_coupling_size_MHz": 7.0, "highest_NQR_line_MHz": 2.1}, "Ge": {"Vzz_1e21_V_per_m2": -3.01, "asymmetry": 0.03, "isotope": "73Ge", "quadrupole_coupling_size_MHz": 14.3, "highest_NQR_line_MHz": 2.38}}}, "structure": {"cell": {"a": 4.216, "c": 16.045}, "sites": [["Gd", "2a", 0, 0, 0], ["Gd", "2b", 0, 0, 0.25], ["Zn", "4f", "1/3", "2/3", 0.1459], ["Ge", "4f", "1/3", "2/3", 0.6149]], "relaxed_in": "r²SCAN", "starting_structure": "a calculated one from the Materials Project"}, "ground_state": {"method": "r²SCAN", "program": "dft", "energy_above_hull_meV_per_atom": 0, "magnetic_order": "antiferromagnetic"}, "notes_on_the_results": {"notes": ["In 10²¹ V/m², Vzz comes out as +0.22 (asymmetry 0.36) at Gd1. That isn't given as a value, since it changes much with the k-points.", "Among the atoms of Zn, Vzz lies along 2 different directions.", "The gradient at Gd2 is less sure than the known error says: in our tests on three metals, Gd's was 0.4 to 1.6 times the measured one.", "At Gd2 and Ge, a coarser mesh of k-points may change the gradient by up to a quarter, or by 0.04 × 10²¹ V/m² where it is small.", "The remaining notes are on the crystal's structure and ground state.", "An estimate puts this formula's other structure higher. It rests on a stored DFT result in the DFT code's r²SCAN."]}, "run_times": {"this_property": ["r²SCAN single point with electric field gradients, 2 runs (24 atoms, spin-polarised): 65 s (180 k-points) and 1.9 min (396 k-points) on 16 vCPUs (AMD EPYC)."]}}